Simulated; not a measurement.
{"formula": "PtCuAu2", "space_group": "R3m", "property": "orbital make-up of the electronic states", "method": {"name": "r²SCAN, with Löwdin's projections of the states", "program": "our DFT code", "known_error": "In our tests on 61 crystals, our DFT code and VASP agreed within 0.05 eV on a centre and 1 point on a share nine times in ten, but another choice of orbitals often changes a share by 10 to 60% of itself, and typically moves a centre by 0.1 eV, or by 0.3 for an early metal's d and 0.7 for a metal's p."}, "notes": ["Our DFT code projects the states on free atoms' orbitals, made orthogonal by Löwdin's method, and our own script averages over energy, so counts and shares are approximate.", "A shell's centre is the mean energy of the middle 80% of its filled states, over all its element's atoms, and its marks are the means around their 10% and 90% points. Its count includes its share of the bonds, so a formally empty shell has one too.", "Energies are from the Fermi level, and states are counted down to −12 eV. A shell may have gaps between its marks, so its centre is a mean and needn't be a level. Weight in a distant band can pull a mark far out, and the centre too.", "Densities of states are of both spins, and are converged to about 5%, except beside narrow peaks and in dips. Those at the Fermi level are averaged over about 0.1 eV, so beside a steep edge they take in its tail.", "The rest of the states lies in shells that aren't named, such as most elements' outer s, or in no orbital, as between the atoms. Most metals' empty p shells aren't projected on, so their neighbours' counts and shares take in part of that weight.", "These states are calculated without spin–orbit coupling, which would split Au 5d and Pt 5d."], "values": {"filled_shells": {"Pt 5d": {"electrons_per_atom": 9.1, "centre_eV": -3.06, "lower_mark_eV": -5.6, "upper_mark_eV": -0.8}, "Cu 3d": {"electrons_per_atom": 9.8, "centre_eV": -2.4, "lower_mark_eV": -4.2, "upper_mark_eV": -1.2}, "Au 5d": {"electrons_per_atom": 9.7, "centre_eV": -4.48, "lower_mark_eV": -6.6, "upper_mark_eV": -2.1}}, "states_at_the_fermi_level_per_eV_per_atom": 0.36, "mean_states_per_eV_per_atom_in_ranges_from_the_fermi_level": {"−1.5 to 0 eV": 0.88, "−0.3 to 0 eV": 0.36, "0 to 0.3 eV": 0.36, "0 to 1.5 eV": 0.31}, "shares_at_the_fermi_level_percent": {"Pt 5d": 43, "Au 5d": 12, "Cu 3d": 9, "the rest": 36}, "states_at_the_fermi_level_per_eV_per_atom_of_its_element": {"Pt 5d": 0.62, "Cu 3d": 0.13, "Au 5d": 0.084}}, "structure": {"cell": {"a": 2.813, "c": 27.293}, "sites": [["Pt", "3a", 0, 0, 0], ["Cu", "3a", 0, 0, 0.2587], ["Au", "3a", 0, 0, 0.5142], ["Au", "3a", 0, 0, 0.7554]], "relaxed_in": "r²SCAN", "starting_structure": "a calculated one from the Alexandria database"}, "ground_state": {"method": "r²SCAN", "program": "our DFT code", "energy_above_hull_meV_per_atom": 51, "magnetic_order": "none"}, "notes_on_the_results": {"notes": ["Within 1.5 eV of the Fermi level the density of states, per eV and atom and averaged over about 0.1 eV, is highest (1.57) at the lower end of that range. Within 1.5 eV of the Fermi level it is lowest (0.27) at the upper end of that range."]}, "run_times": {"this_property": ["Our DFT code, r²SCAN single point with density of states (4 atoms, 15×15×15 k-mesh, 27×27×27 k-mesh for the density of states): 25 s on 16 vCPUs (AMD EPYC)."]}}